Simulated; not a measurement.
{"formula": "AgNiSe2", "space_group": "R-3m", "property": "altermagnetism and spin splitting", "method": {"name": "r²SCAN", "program": "dft", "known_error": "Its classing of a given order agreed with a second analysis for all 137 antiferromagnets in our tests, so it is as sure as the calculated order and structure."}, "notes": ["The remaining notes are on the crystal's structure and ground state.", "Without a U, r²SCAN can turn an insulating sulfide or selenide with moments into a metal, as r²SCAN did GaV₄S₈ in our tests, though most such metals had no gap in HSE06 either.", "r²SCAN can give a metal moments that are too large, or that the real one lacks, and can choose the wrong order."], "caution": "The crystal's structure or ground state is in some doubt; see the notes after the results.", "values": {"is_altermagnet": false, "largest_spin_moment_within_a_sphere_μB": 0.81}, "structure": {"cell": {"a": 3.566, "c": 22.641}, "sites": [["Ag", "3a", 0, 0, 0], ["Ni", "3b", 0, 0, 0.5], ["Se", "6c", 0, 0, 0.11]], "relaxed_in": "r²SCAN", "starting_structure": "a calculated one from the Alexandria database"}, "ground_state": {"method": "r²SCAN", "program": "dft", "energy_above_hull_meV_per_atom": 61, "magnetic_order": "antiferromagnetic"}, "notes_on_the_results": {"notes": ["In the calculated order, spins are parallel out to 7.13 Å, and opposed in all of the Ni–Ni pairs at 7.82 Å and in all at 8.60 Å. The real crystal's pattern can be another.", "It isn't an altermagnet, since a translation takes one spin's atoms to the other's, which makes the two spins' bands the same at every k-point. None of the orders that were searched is one.", "The remaining notes are on the crystal's structure and ground state.", "The Ni ions lie on a symmetry axis and, by a rough count from the net moment, may have their d level partly filled, and no run started from a Jahn–Teller distortion that alternates from ion to ion. So r²SCAN could have missed a gap that needs such a distortion, or an order of the orbitals or charges."]}}